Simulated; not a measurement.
{"material": "amorphous Al₅₆B₄₄ oxynitride with 39% N", "family": "silicate glasses and oxynitrides", "design": {"base": "B", "second": "Al", "second_percent": 56, "third": null, "third_percent": 0, "fourth": null, "fourth_percent": 0, "nitrogen": 39}, "nominal_atomic_percent": {"Al": 24.83, "B": 19.51, "N": 21.71, "O": 33.95}, "method": "One cell of this glass, which learned potentials quenched from the melt and DFT then relaxed. One cell's values scatter about the glass's. Springs kept the hot anions from pairing. So fast a quench leaves more disorder than a real glass has, and the composition may really crystallise or unmix. VASP then calculated the cells in r²SCAN+rVV10 at one k-point, without spin. A cell counts as relaxed if no force is over 0.15 eV/Å. A learned potential proposes how the ions follow a strain or a field, and directions in which it slides are pinned. That can leave one cell's modulus a fifth too high. The moduli are Voigt's averages, an upper bound. Neighbours are counted within 1.32 times the cation's usual distance to its three nearest anions, and their means are over the cations. The mean bond length averages each kind of bond's median. The formation energy is from the elements' crystals and molecules, whose runs had their own cutoff and k-meshes, with no correction. The electrons' responses are plain r²SCAN's. The spectrum is of independent electrons on a finer mesh, with the empty bands raised by HSE06's shift. Tauc's line is fitted where α is 30,000 to 200,000 per cm, and no gap is given where it ends well below the cells' lowest transitions. The index is at 633 nm, from ε∞ in a finite field, with that spectrum's dispersion.", "check_against_measurements": {"summary": "Against measurements on dense films and bulk glasses of oxides and oxynitrides, this method's mean error, and its root-mean-square error in a change, were: density 1% low and 5% (45 cases); Young's modulus 18% low and 21% (29 cases); index 1% high and 3% (34 cases); dielectric constant κ 3% low and 37% (76 cases); Tauc gap 13% low and 23% (31 cases, and 1 with no value). Over amorphous materials of all sorts, they were 1% high and 2% for 50 bond lengths, and 1% high and 13% for 53 coordination numbers. No formation energy or thermal conductivity was compared.", "properties": {"density": {"bar": "met", "least_change_taken_as_resolved": "12%"}, "Young's modulus": {"bar": "missed, with an error in a change of 21% (23% among films), against a bar of 11% and 64% for predicting no change", "least_change_taken_as_resolved": "26%"}, "refractive index": {"bar": "missed, with an error in a change of 4.1% among films, against a bar of 3.5% and 19% for predicting no change", "least_change_taken_as_resolved": "7%"}, "dielectric constant κ": {"bar": "missed, with an error in a change of 37% (45% among films), against a bar of 15% and 90% for predicting no change", "least_change_taken_as_resolved": "57%"}, "Tauc gap": {"bar": "missed, with an error in a change of 23%, against a bar of 9% and 39% for predicting no change", "least_change_taken_as_resolved": "26%"}, "mean bond length": {"bar": "missed, with an error in a change of 2.7% among films, against a bar of 2% and 22% for predicting no change", "least_change_taken_as_resolved": "4%"}, "mean coordination number": {"bar": "missed, with an error in a change of 13% (15% among films), against a bar of 10% and 69% for predicting no change", "least_change_taken_as_resolved": "17%"}}}, "caution": "Some of these results are doubtful; see the notes after them.", "atoms_in_the_cell": {"Al": 24, "B": 19, "N": 21, "O": 33}, "density_g_per_cm3": 2.78, "youngs_modulus_gpa": 131.697, "mean_coordination": 3.86, "mean_bond_length_angstrom": 1.695, "formation_energy_ev_per_atom": -2.161, "static_dielectric_constant": 8.087, "refractive_index": 1.78, "tauc_gap_ev": 5.308, "bulk_modulus_gpa": 82.333, "shear_modulus_gpa": 53.387, "electronic_dielectric_constant": 3.103, "hse06_gap_between_levels_at_gamma_ev": 4.486, "failures": [], "structure_from_the_learned_potential": {"cubic_cell_side_angstrom": 10.036, "positions_angstrom": {"Al": [[5.057, 0.018, 6.991], [1.683, 8.599, 9.619], [5.721, 6.344, 0.32], [4.8, 2.067, 9.373], [7.215, 2.806, 4.702], [1.357, 2.215, 2.812], [0.22, 3.505, 9.648], [4.918, 9.893, 2.322], [9.627, 0.46, 0.346], [3.094, 4.248, 0.855], [9.141, 7.547, 8.456], [6.832, 7.815, 3.714], [3.203, 1.188, 4.731], [8.255, 2.967, 2.069], [3.301, 7.093, 1.749], [8.524, 6.097, 1.397], [7.685, 4.725, 9.423], [4.716, 2.827, 2.539], [9.345, 7.709, 3.894], [6.183, 7.411, 7.673], [2.135, 8.851, 6.588], [9.641, 4.453, 4.172], [7.324, 1.404, 7.232], [0.889, 5.819, 5.924]], "B": [[5.254, 6.292, 5.382], [6.536, 4.784, 3.822], [1.798, 6.768, 7.776], [7.65, 8.843, 6.189], [3.671, 5.112, 6.973], [1.893, 7.368, 4.05], [6.76, 1.275, 1.037], [4.524, 3.92, 5.087], [0.896, 9.518, 2.649], [1.087, 6.864, 2.117], [2.255, 4.837, 3.416], [8.746, 3.699, 6.901], [2.593, 4.659, 8.509], [7.164, 0.015, 4.531], [2.142, 1.222, 9.797], [5.43, 4.572, 8.587], [2.21, 3.244, 5.058], [5.686, 9.18, 9.796], [9.866, 9.985, 7.905]], "N": [[8.1, 8.742, 4.8], [0.84, 1.838, 0.146], [2.285, 5.441, 7.254], [6.141, 5.829, 8.602], [7.825, 4.254, 3.581], [0.964, 8.115, 3.128], [9.959, 9.109, 9.139], [2.317, 6.275, 3.077], [2.509, 7.906, 8.164], [4.484, 5.194, 5.764], [1.603, 4.515, 4.655], [3.574, 2.931, 5.392], [5.644, 0.45, 0.53], [6.701, 10.018, 6.059], [4.049, 4.454, 8.192], [7.586, 3.005, 6.442], [7.831, 8.006, 7.311], [1.955, 7.473, 5.407], [5.535, 3.733, 4.046], [2.68, 3.713, 2.574], [1.818, 4.432, 9.618]], "O": [[3.52, 10.006, 6.038], [4.107, 8.415, 2.356], [1.785, 0.451, 3.007], [1.75, 7.348, 0.886], [4.128, 5.818, 0.888], [7.609, 1.25, 4.073], [8.815, 0.847, 7.976], [8.821, 3.955, 0.683], [9.819, 2.965, 2.97], [2.402, 9.998, 0.283], [5.988, 8.066, 0.454], [6.89, 5.399, 1.149], [9.841, 9.757, 1.911], [5.389, 7.437, 6.056], [6.473, 2.323, 1.915], [8.972, 3.907, 8.3], [0.399, 6.695, 7.557], [8.095, 1.298, 0.79], [9.61, 6.201, 4.712], [4.252, 1.236, 3.237], [4.341, 3.013, 0.811], [8.66, 6.373, 9.672], [9.676, 4.203, 6.047], [1.582, 2.054, 4.705], [6.165, 9.42, 3.525], [5.624, 1.41, 7.912], [0.102, 5.908, 2.037], [8.083, 7.336, 2.613], [6.123, 6.156, 4.188], [6.166, 3.551, 9.139], [3.106, 1.739, 8.981], [0.713, 9.879, 6.889], [5.359, 8.935, 8.435]]}}, "structure_relaxed_by_dft": {"cubic_cell_side_angstrom": 10.002, "positions_angstrom": {"Al": [[5.016, 0.039, 6.914], [1.686, 8.563, 9.598], [5.701, 6.335, 0.309], [4.761, 2.108, 9.289], [7.172, 2.821, 4.688], [1.324, 2.181, 2.641], [0.218, 3.507, 9.678], [4.916, 9.868, 2.288], [9.607, 0.456, 0.443], [3.087, 4.248, 0.836], [9.108, 7.528, 8.448], [6.797, 7.81, 3.663], [3.104, 1.141, 4.62], [8.208, 2.949, 2.094], [3.3, 7.069, 1.739], [8.496, 6.026, 1.413], [7.657, 4.703, 9.396], [4.688, 2.829, 2.508], [9.306, 7.668, 3.894], [6.152, 7.401, 7.645], [2.128, 8.818, 6.57], [9.624, 4.429, 4.142], [7.281, 1.423, 7.216], [0.868, 5.762, 5.924]], "B": [[5.213, 6.273, 5.349], [6.498, 4.784, 3.774], [1.81, 6.729, 7.747], [7.624, 8.828, 6.162], [3.666, 5.051, 6.934], [1.91, 7.324, 4.069], [6.732, 1.29, 1.007], [4.485, 3.882, 5.056], [0.915, 9.473, 2.715], [1.097, 6.826, 2.141], [2.256, 4.802, 3.403], [8.722, 3.678, 6.892], [2.578, 4.616, 8.472], [7.169, 0.046, 4.497], [2.152, 1.221, 9.852], [5.426, 4.537, 8.538], [2.169, 3.203, 5.029], [5.682, 9.174, 9.721], [9.821, 9.972, 7.906]], "N": [[8.083, 8.724, 4.776], [0.888, 1.864, 0.377], [2.287, 5.392, 7.227], [6.12, 5.803, 8.558], [7.798, 4.256, 3.564], [0.968, 8.075, 3.167], [9.923, 9.11, 9.158], [2.337, 6.247, 3.074], [2.522, 7.863, 8.151], [4.461, 5.161, 5.732], [1.6, 4.495, 4.634], [3.539, 2.881, 5.354], [5.634, 0.461, 0.493], [6.677, 0.021, 6.016], [4.044, 4.37, 8.148], [7.545, 3.027, 6.43], [7.81, 8.004, 7.291], [1.962, 7.415, 5.423], [5.503, 3.725, 4.008], [2.676, 3.697, 2.543], [1.797, 4.426, 9.583]], "O": [[3.484, 9.959, 5.971], [4.178, 8.345, 2.343], [1.848, 0.421, 3.027], [1.739, 7.33, 0.9], [4.102, 5.806, 0.849], [7.627, 1.289, 4.04], [8.779, 0.878, 7.952], [8.776, 3.967, 0.715], [9.784, 2.962, 2.95], [2.41, 9.946, 0.327], [6.016, 8.048, 0.386], [6.838, 5.379, 1.161], [9.806, 9.76, 2.016], [5.36, 7.412, 6.035], [6.44, 2.335, 1.887], [8.955, 3.865, 8.301], [0.402, 6.667, 7.557], [8.08, 1.304, 0.793], [9.566, 6.173, 4.716], [4.238, 1.236, 3.179], [4.322, 3.01, 0.774], [8.625, 6.353, 9.66], [9.662, 4.18, 6.044], [1.521, 2.043, 4.643], [6.178, 9.432, 3.474], [5.562, 1.435, 7.846], [0.11, 5.862, 2.059], [8.067, 7.304, 2.596], [6.075, 6.155, 4.145], [6.175, 3.524, 9.112], [3.054, 1.725, 8.964], [0.715, 9.844, 6.899], [5.325, 8.931, 8.362]]}}, "notes_on_the_results": {"known_limit": "Over the 6 cells of amorphous Al₅₆B₄₄ oxynitride with 39% N, 6 of the 114 B atoms have only two neighbours. The learned potential's fast quench often leaves such atoms, so boron's coordination here, and the properties that depend on it, needn't be a real glass's."}, "run_times": ["melt and quench on the learned potential PET-MAD-S 1.6 (with VASP's single points, to correct its pressure), 6 runs (97 to 99 atoms): 5,778 to 6,506 s each on 4 vCPUs (AMD EPYC).", "r²SCAN+rVV10 relaxation in VASP, 6 runs (97 to 99 atoms): 263 to 509 s each on 16 vCPUs (AMD EPYC).", "r²SCAN response to a field in VASP, 4 runs (97 atoms): 503 to 1,112 s each on 16 vCPUs (AMD EPYC).", "r²SCAN+rVV10 force constants in VASP, 4 runs (97 atoms): 565 to 1,148 s each on 16 vCPUs (AMD EPYC).", "r²SCAN+rVV10 elastic constants in VASP, 6 runs (97 to 99 atoms): 424 to 934 s each on 16 vCPUs (AMD EPYC, Intel Xeon).", "HSE06 levels in VASP, 4 runs (97 atoms): 76 to 105 s each on 16 vCPUs (AMD EPYC, Intel Xeon).", "r²SCAN optical spectrum in VASP, 4 runs (97 atoms): 336 to 507 s each on 16 vCPUs (AMD EPYC)."]}